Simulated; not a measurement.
{"formula": "Na2SrP4O12", "space_group": "P4/nbm", "property": "lattice thermal conductivity", "of": {"temperature_K": 600}, "method": {"name": "the phonons' Boltzmann equation with three-phonon, four-phonon and isotope scattering, and wave-like tunnelling between branches, on forces from r²SCAN", "program": "The DFT code, phono3py 4.13 and FourPhonon 1.3, with our own scripts for the force constants", "known_error": "In our test of r²SCAN near 300 K on 7 crystals with such strongly damped phonons, it was typically a factor of 1.4 from the measured value, and mostly too low."}, "notes": ["The conductivity is a mean over directions, for the perfect lattice as it is at 0 K, whether or not that survives to this temperature.", "The force constants were fitted to the forces in 38 randomly displaced supercells, with Born charges found by perturbation theory with r²SCAN.", "The strongest bonds set the cubic forces' share, which says little of a loosely held atom.", "The carriers' medians are weighted by the heat that each mode carries, and that of the free path needn't be the product of the other two. These medians follow whichever modes still carry the heat, so more scattering can raise them.", "Branches are counted from the lowest at each wavevector.", "The phonons' mesh has 225 wavevectors, and a listed mode's share of the heat is that of all its equivalent wavevectors together. The modes nearest Γ also stand for the longer waves that the mesh misses, so their shares, and those of the lowest frequencies, depend on the mesh. The four-phonon rates are sampled at random, so the lifetime and share of a mode that is scattered mostly that way can be far off.", "Tunnelling between branches is in the conductivity, and is left out of the shares of the heat and of the medians.", "An element's sites are numbered in the order in which the structure lists them.", "Wavevectors q are in the reciprocal axes of the conventional cell.", "The remaining notes are on the crystal's structure and ground state.", "The gap in r²SCAN is typically 20 to 30% too narrow, by our tests."], "caution": "Some of these results are doubtful; see the notes after them.", "structure": {"origin_choice": 2, "cell": {"a": 9.846, "c": 4.996}, "sites": [["Na", "4e", 0, 0, 0], ["Sr", "2a", 0.25, 0.25, 0], ["P", "8l", 0.5374, 0.25, 0.5], ["O", "8m", 0.1402, 0.8598, 0.3686], ["O", "16n", 0.0368, 0.1879, 0.272]], "relaxed_in": "r²SCAN", "starting_structure": "a measured one from the Crystallography Open Database"}, "values": {"conductivity_W_per_m_K": 1.3, "conductivity_by_axis_W_per_m_K": {"a": 1.3, "b": 1.3, "c": 1.3}, "isotopically_pure_conductivity_W_per_m_K": 1.3, "conductivity_in_100_nm_grains_W_per_m_K": 1.2, "frequency_below_which_heat_is_carried_in_100_nm_grains_cm-1": {"50%": 102, "90%": 954}, "percent_of_heat_by_the_lowest_three_branches_in_100_nm_grains": 39, "lattice_thermal_diffusivity_mm2_per_s": 0.46, "isochoric_heat_capacity_MJ_per_m3_K": 2.79, "heat_carriers": {"median_free_path_nm": 2.8, "median_speed_km_per_s": 2.6, "median_lifetime_ps": 1.2, "percent_of_heat_capacity_that_carries_half_the_heat": 1.4}, "frequency_below_which_heat_is_carried_cm-1": {"50%": 90, "90%": 789}, "percent_of_heat_by_frequency_cm-1": {"0 to 200": 70, "200 to 400": 9, "400 to 600": 10, "600 to 800": 1, "800 to 1000": 3, "1000 to 1200": 3, "over 1200": 3}, "percent_of_heat_by_branch": {"1": 18, "2": 16, "3": 9, "4": 6, "5": 1, "6": 0, "7 to 114": 51}, "modes_that_carry_the_most_heat": [{"branch": 1, "at": "q = (1/5, 0, 1/9)", "equivalent_wavevectors": 8, "frequency_cm-1": 33, "speed_km_per_s": 3.1, "lifetime_ps": 12, "percent_of_heat": 6.8}, {"branch": 3, "at": "q = (1/5, 0, 0)", "equivalent_wavevectors": 4, "frequency_cm-1": 42, "speed_km_per_s": 5.9, "lifetime_ps": 3.0, "percent_of_heat": 3.5}, {"branch": 2, "at": "q = (1/5, 0, 0)", "equivalent_wavevectors": 4, "frequency_cm-1": 27, "speed_km_per_s": 3.9, "lifetime_ps": 6.3, "percent_of_heat": 3.3}, {"branch": 2, "at": "q = (1/5, 1/5, 1/9)", "equivalent_wavevectors": 8, "frequency_cm-1": 40, "speed_km_per_s": 3.1, "lifetime_ps": 5.2, "percent_of_heat": 2.8}, {"branch": 2, "at": "q = (1/5, 0, 1/9)", "equivalent_wavevectors": 8, "frequency_cm-1": 37, "speed_km_per_s": 3.6, "lifetime_ps": 3.5, "percent_of_heat": 2.8}, {"branch": 4, "at": "q = (1/5, 1/5, 0)", "equivalent_wavevectors": 4, "frequency_cm-1": 61, "speed_km_per_s": 6.1, "lifetime_ps": 2.5, "percent_of_heat": 2.8}, {"branch": 3, "at": "q = (0, 0, 1/9)", "equivalent_wavevectors": 2, "frequency_cm-1": 40, "speed_km_per_s": 5.3, "lifetime_ps": 4.4, "percent_of_heat": 2.4}, {"branch": 2, "at": "q = (2/5, 1/5, 1/9)", "equivalent_wavevectors": 16, "frequency_cm-1": 55, "speed_km_per_s": 2.6, "lifetime_ps": 2.4, "percent_of_heat": 1.5}], "heat_capacity_weighted_anharmonic_linewidth_percent_of_frequency": 7.0, "that_linewidth_without_four_phonon_scattering_percent": 3.2, "cubic_forces_at_classical_thermal_displacements_percent_of_harmonic": 19, "four_phonon_percent_of_heat_carrying_phonons_scattering": 29, "tunnelling_percent_of_conductivity": 40}, "ground_state": {"method": "r²SCAN", "program": "dft", "energy_above_hull_meV_per_atom": 0, "magnetic_order": "none"}, "notes_on_the_results": {"notes": ["The conductivity would be 41% higher without four-phonon scattering, and unchanged in the relaxation-time approximation.", "Our own correction for the longest sound waves, which phono3py's mesh samples poorly, gives 7% of the conductivity.", "The grains' walls are taken to scatter every phonon. The conductivity in grains includes 0.51 W/(m K) of tunnelling, which was calculated again with the walls' scattering added to the modes' widths.", "Tunnelling isn't calculated again for the mean values without four-phonon scattering and with one isotope of each element, but is held at 0.51 W/(m K).", "By the fitted force constants, the lowest optical mode at Γ is 44 cm⁻¹, with 66% of its kinetic energy on O (58% on O2), 21% on P and 13% on Sr; and the lowest mode of the waves that double the cell, at X, is 49 cm⁻¹, moving the atoms mostly along c, with 43% of its kinetic energy on O (32% on O2 and 11% on O1), 22% on P, 19% on Sr and 17% on Na. A mode can be low because its atoms are heavy, so these shares needn't show which atom is held most loosely.", "At 600 K its phonons are strongly damped. Heat then also shifts their frequencies, which is left out, and can change the value by a third or more.", "The widths and the four-phonon share may be too high, and the conductivity too low, since the crystal has stiff bonds, with phonons up to 1350 cm⁻¹, and where such bonds swing, as in a molecular ion, this method can overstate four-phonon scattering.", "A separate calculation of its harmonic spectrum, by frozen waves, found no imaginary mode at its own wavevectors."]}, "run_times": {"this_property": ["Drawing of randomly displaced supercells: 3 s on 4 vCPUs (AMD EPYC).", "r²SCAN single point, 42 runs: from 13 s (190 atoms, 1 k-point) to 44 s (190 atoms, 4 k-points) on 16 vCPUs (AMD EPYC), summing to 16 min.", "r²SCAN DFPT permittivity and Born charges with their ground state (38 atoms, 24 k-points, further k-points of its own for the field's response): 28 s on 16 vCPUs (AMD EPYC).", "phono3py and FourPhonon, phonon Boltzmann transport with three-phonon scattering and randomly sampled four-phonon processes, after a fit of force constants to given forces (38 atoms, 225 three-phonon q-points): 6.5 min on 16 vCPUs (AMD EPYC).", "Together these used 6.2 vCPU-hours."]}}